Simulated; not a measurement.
{"formula": "CuSF", "space_group": "P-1", "property": "dielectric response", "method": {"name": "PBEsol+U (U = 7 eV on Cu) perturbation theory, at 0 K", "program": "dft", "known_error": "In our tests of PBEsol on magnetic insulators, nearly all with a U, the electronic permittivity was typically 17% above the measured one (17 crystals, whose mean errors ran from 5 to 40%), and the static one typically 15% off, mostly too high, and at worst by about 43% (19, many measured at room temperature)."}, "notes": ["HSE06, or a U, can also open a gap in a crystal that is really a metal, and an insulator's response then doesn't apply to it.", "The remaining notes are on the crystal's structure and ground state.", "Without a U, r²SCAN can turn an insulating oxide or halide with moments into a metal."], "caution": "Some of these results are doubtful; see the notes after them.", "structure": {"cell": {"a": 3.423, "b": 4.493, "c": 5.57, "alpha": 83.08, "beta": 84.87, "gamma": 89.58}, "sites": [["Cu", "1a", 0, 0, 0], ["Cu", "1h", 0.5, 0.5, 0.5], ["S", "2i", 0.014, 0.1886, 0.3801], ["F", "2i", 0.4008, 0.266, 0.8621]], "relaxed_in": "r²SCAN", "starting_structure": "a calculated one from the Open Quantum Materials Database"}, "values": {"static_permittivity": null, "electronic_permittivity": null, "ionic_permittivity": null, "refractive_index": null, "principal_refractive_indices": null, "birefringence": null, "reflectance_below_the_gap": null, "electronic_polarisability_Å3_per_formula_unit": null, "static_permittivity_tensor": null, "electronic_permittivity_tensor": null, "born_charges_e": null, "infrared_active_frequencies_cm-1": null, "permittivity_that_each_adds": null, "other_optical_frequencies_cm-1": null, "highest_polar_longitudinal_frequency_cm-1": null}, "ground_state": {"method": "r²SCAN", "program": "dft", "energy_above_hull_meV_per_atom": 50, "magnetic_order": "antiferromagnetic"}, "notes_on_the_results": {"notes": ["No permittivity is given. In r²SCAN the gap is under 0.3 eV, so the crystal was relaxed again in PBEsol+U, with a U of 7 eV on Cu. These results are for that crystal, and the structure that is given is the one from which it began. The new cell is 1.2% smaller. In PBEsol+U the crystal has no gap, so it screens a steady field completely.", "The crystal has no gap in r²SCAN, and a separate run found one of 0.73 eV in HSE06.", "The remaining notes are on the crystal's structure and ground state.", "The crystal's relaxation began in space group P2/m with 6 atoms in the primitive cell, and didn't keep that symmetry.", "DFT often gives a metal weak moments that the real one lacks, so this one's may not be real.", "Against the structure on which the magnetic orders were first compared, the lowest one's relaxation strains the crystal by up to 4.7% and shifts atoms by up to 0.34 Å."]}, "run_times": {"this_property": ["PBEsol+U single point, 4 runs (12 atoms, spin-polarised): from 7 s (36 k-points, light settings) to 16 s (60 k-points) on 4 vCPUs (Intel Xeon), summing to 48 s.", "PBEsol+U single point (12 atoms, 576 k-points, spin-polarised): 29 s on 16 vCPUs (Intel Xeon).", "PBEsol+U search for the lowest filling of the orbitals, 2 runs (12 atoms, spin-polarised, light settings): 10 s (18 k-points) and 12 s (24 k-points) on 4 vCPUs (Intel Xeon).", "PBEsol+U relaxation, 2 runs (12 atoms, spin-polarised): 36 s (252 k-points, 8 steps) and 37 s (240 k-points, 6 steps) on 16 vCPUs (Intel Xeon).", "PBEsol+U single point with band energies (12 atoms, 576 k-points, bands at 664 k-points, spin-polarised): 55 s on 16 vCPUs (Intel Xeon).", "Together these used 47 vCPU-minutes."]}}